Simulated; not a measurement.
{"material": "amorphous Ge₄₂Se₅₈", "family": "infrared chalcogenide glasses", "design": {"base": "Se", "second": "Ge", "second_percent": 42, "third": null, "third_percent": 0, "fourth": null, "fourth_percent": 0}, "nominal_atomic_percent": {"Ge": 42.0, "Se": 58.0}, "method": "One cell of this glass, which learned potentials quenched from the melt and DFT then relaxed. One cell's values scatter about the glass's. The melts were cooled under a load, which was chosen to bring six trial glasses near their measured densities. So fast a quench leaves more disorder than a real glass has, and the composition may really crystallise or unmix. VASP then calculated the cells in r²SCAN+rVV10 at one k-point, without spin. A cell counts as relaxed if no force is over 0.15 eV/Å. A learned potential proposes how the ions follow a strain or a field, and directions in which it slides are pinned. That can leave one cell's modulus a fifth too high. The moduli are Voigt's averages, an upper bound. Neighbours are counted within 0.4 Å of the sum of their covalent radii but not across four-membered rings, and their means are over the atoms. The mean bond length averages each kind of bond's median. The formation energy is from the elements' crystals and molecules, whose runs had their own cutoff and k-meshes, with no correction. The electrons' responses are plain r²SCAN's. The spectrum is of independent electrons on a finer mesh, with the empty bands raised by HSE06's shift. Tauc's line is fitted where α is 100,000 to 400,000 per cm. The index is at 1550 nm, from that spectrum alone. The index leaves out the defects' absorption, below the Tauc gap or under 0.25 eV in r²SCAN. A nearly gapless cell's index can be a fifth from the others'.", "check_against_measurements": {"summary": "Against measurements on chalcogenide films and glasses, this method's mean error, and its root-mean-square error in a change, were: density 3% low and 4% (32 cases, and 1 with no value); Young's modulus 14% low and 20% (32 cases); index 7% high and 11% (18 cases); dielectric constant κ 4% high and 24% (8 cases, and 2 with no value); Tauc gap 22% low and 29% (27 cases). Over amorphous materials of all sorts, they were 1% high and 2% for 50 bond lengths, and 1% high and 13% for 53 coordination numbers. Between like materials the Tauc gap did no better than predicting no change. There were too few cases to judge dielectric constant κ. No formation energy or thermal conductivity was compared.", "properties": {"density": {"bar": "met", "least_change_taken_as_resolved": "10%"}, "Young's modulus": {"bar": "missed, with an error in a change of 20%, against a bar of 13% and 44% for predicting no change", "least_change_taken_as_resolved": "22%"}, "refractive index": {"bar": "missed, with an error in a change of 11%, against a bar of 3.5% and 22% for predicting no change", "least_change_taken_as_resolved": "13%"}, "mean bond length": {"bar": "missed, with an error in a change of 2.7% among films, against a bar of 2% and 22% for predicting no change", "least_change_taken_as_resolved": "4%"}, "mean coordination number": {"bar": "missed, with an error in a change of 13% (15% among films), against a bar of 10% and 69% for predicting no change", "least_change_taken_as_resolved": "17%"}}, "failed": {"Tauc gap, between like materials": "an error in a change of 29%, against a bar of 9% and 24% for predicting no change"}}, "atoms_in_the_cell": {"Ge": 42, "Se": 58}, "density_g_per_cm3": 4.55, "youngs_modulus_gpa": 20.137, "mean_coordination": 2.82, "mean_bond_length_angstrom": 2.446, "formation_energy_ev_per_atom": -0.173, "static_dielectric_constant": 13.755, "refractive_index": 2.892, "tauc_gap_ev": 1.282, "bulk_modulus_gpa": 13.632, "shear_modulus_gpa": 8.03, "electronic_dielectric_constant": 7.802, "hse06_gap_between_levels_at_gamma_ev": 1.329, "failures": [], "structure_from_the_learned_potential": {"cubic_cell_side_angstrom": 13.963, "positions_angstrom": {"Ge": [[11.677, 13.269, 5.639], [10.79, 9.194, 13.392], [1.45, 6.093, 2.693], [3.317, 0.057, 0.749], [9.473, 6.331, 0.074], [13.886, 1.611, 0.208], [10.921, 9.462, 5.109], [12.339, 1.97, 7.97], [3.391, 5.053, 5.557], [0.249, 9.772, 7.851], [1.472, 8.838, 11.332], [13.881, 7.976, 5.961], [6.224, 6.413, 8.704], [3.005, 12.665, 4.14], [10.614, 1.816, 3.245], [5.544, 10.165, 4.293], [6.552, 4.567, 13.65], [12.029, 5.041, 2.35], [11.739, 5.13, 9.329], [0.267, 12.305, 8.011], [5.605, 2.948, 7.637], [8.236, 8.17, 6.748], [13.23, 2.555, 11.119], [6.084, 13.554, 8.047], [0.656, 3.678, 7.746], [7.577, 12.617, 10.913], [8.026, 1.275, 1.28], [4.692, 7.402, 12.084], [3.926, 5.328, 9.146], [8.464, 11.385, 6.969], [0.331, 0.071, 11.263], [3.081, 9.868, 1.738], [6.765, 1.878, 11.018], [12.665, 10.98, 10.86], [8.66, 5.439, 2.381], [3.565, 11.521, 9.594], [9.094, 9.082, 2.747], [6.22, 12.057, 1.517], [2.161, 2.723, 2.773], [8.882, 12.605, 3.719], [12.93, 8.877, 2.302], [6.177, 9.743, 9.343]], "Se": [[5.684, 9.763, 1.707], [2.18, 1.479, 13.206], [6.731, 7.485, 10.833], [5.596, 12.675, 3.761], [5.233, 3.011, 12.462], [12.68, 13.841, 13.235], [12.453, 13.062, 9.602], [0.224, 4.571, 10.071], [8.629, 9.692, 8.806], [3.395, 6.754, 3.932], [11.502, 7.643, 6.572], [13.153, 3.657, 13.265], [8.524, 12.342, 1.194], [11.04, 11.319, 6.905], [8.534, 0.7, 11.978], [2.02, 12.304, 1.793], [2.305, 2.984, 5.149], [12.101, 10.531, 0.878], [5.645, 8.252, 7.29], [13.4, 9.959, 4.363], [8.277, 1.11, 3.829], [5.37, 6.554, 0.221], [0.041, 13.53, 5.969], [12.266, 4.337, 6.986], [11.12, 7.459, 2.748], [2.261, 4.463, 1.2], [10.56, 1.207, 6.483], [2.202, 13.407, 8.712], [6.902, 3.865, 1.943], [5.554, 1.04, 6.302], [12.607, 9.086, 9.499], [4.14, 1.45, 2.471], [8.545, 8.605, 0.069], [11.014, 2.749, 10.039], [0.736, 7.782, 1.168], [11.344, 12.92, 3.338], [5.708, 4.738, 6.038], [8.401, 13.385, 8.57], [3.668, 2.97, 8.99], [10.161, 4.408, 3.923], [8.439, 6.005, 7.944], [2.31, 6.064, 7.458], [5.153, 13.049, 13.601], [7.631, 7.248, 3.522], [11.523, 6.963, 12.924], [3.013, 10.145, 4.362], [2.396, 9.4, 8.959], [5.131, 11.534, 7.389], [3.008, 5.952, 11.221], [10.246, 2.063, 0.835], [7.491, 3.118, 9.106], [10.474, 10.938, 11.821], [13.707, 5.419, 4.136], [0.703, 11.121, 12.074], [5.31, 0.023, 10.319], [8.553, 4.849, 12.439], [0.092, 1.555, 2.587], [3.685, 9.479, 12.467]]}}, "structure_relaxed_by_dft": {"cubic_cell_side_angstrom": 14.069, "positions_angstrom": {"Ge": [[11.556, 13.153, 5.645], [10.899, 9.302, 13.399], [1.521, 6.134, 2.491], [3.169, 13.912, 0.895], [9.572, 6.458, 0.04], [13.972, 1.583, 0.067], [10.329, 9.215, 5.52], [12.324, 1.75, 7.938], [3.199, 5.152, 5.549], [0.387, 9.833, 7.749], [1.696, 8.889, 11.292], [0.096, 8.115, 5.724], [6.588, 6.127, 8.721], [2.999, 13.056, 4.391], [10.744, 1.802, 3.318], [5.679, 10.499, 4.666], [6.637, 4.711, 13.765], [12.169, 5.156, 2.141], [11.905, 5.082, 8.999], [0.269, 12.362, 7.91], [5.479, 3.079, 7.784], [8.594, 8.293, 7.233], [13.324, 2.541, 11.016], [6.171, 13.742, 8.348], [0.774, 3.538, 7.747], [7.46, 12.927, 11.384], [8.024, 1.34, 1.271], [4.739, 7.417, 12.15], [3.862, 5.78, 9.103], [8.445, 11.552, 7.313], [0.368, 0.058, 11.227], [2.495, 9.901, 2.884], [6.75, 2.086, 11.114], [12.911, 10.985, 10.826], [8.833, 5.558, 2.354], [3.53, 11.733, 9.632], [9.422, 9.222, 2.856], [6.05, 11.971, 1.68], [2.126, 2.737, 2.679], [8.733, 12.775, 3.754], [13.193, 8.911, 2.087], [6.119, 9.535, 9.479]], "Se": [[5.429, 9.774, 2.181], [2.185, 1.245, 13.324], [6.802, 7.497, 10.924], [5.571, 12.946, 3.832], [5.251, 3.218, 12.573], [12.755, 13.941, 13.138], [12.613, 13.068, 9.579], [0.243, 4.565, 10.012], [8.652, 9.851, 9.165], [3.335, 6.892, 3.903], [11.847, 7.575, 6.402], [13.357, 3.644, 13.19], [8.337, 12.414, 1.25], [11.006, 11.207, 7.006], [8.523, 0.972, 12.16], [1.782, 12.413, 2.153], [2.26, 3.008, 5.059], [12.337, 10.585, 0.698], [6.095, 8.203, 7.268], [14.066, 10.072, 3.951], [8.331, 1.215, 3.835], [5.498, 6.714, 0.228], [13.895, 13.508, 5.852], [12.502, 4.002, 6.767], [11.401, 7.588, 2.818], [2.491, 4.462, 1.128], [10.397, 0.918, 6.591], [2.223, 13.508, 8.451], [7.042, 4.001, 1.954], [5.644, 1.084, 6.55], [12.847, 9.105, 9.42], [4.076, 1.39, 2.461], [8.688, 8.741, 0.086], [11.069, 2.782, 9.965], [0.793, 7.71, 0.862], [11.21, 12.793, 3.354], [5.533, 4.802, 6.09], [8.461, 13.481, 8.993], [3.65, 3.263, 9.195], [10.388, 4.452, 3.806], [9.029, 6.137, 8.046], [1.805, 5.92, 7.342], [4.954, 12.884, 13.831], [7.902, 7.356, 3.561], [11.605, 7.067, 12.957], [3.16, 10.59, 5.19], [2.575, 9.514, 8.852], [5.274, 11.721, 7.631], [3.012, 5.986, 11.407], [10.351, 1.878, 0.889], [7.511, 3.174, 9.12], [10.71, 11.032, 11.798], [13.885, 5.44, 3.926], [0.867, 11.22, 11.999], [5.262, 0.211, 10.549], [8.647, 4.932, 12.547], [14.044, 1.7, 2.458], [3.828, 9.548, 12.459]]}}, "run_times": ["melt and quench on a learned NEP in LAMMPS, and an anneal on PET-MAD-S 1.6, 6 runs (100 atoms): 879 to 1,271 s each on 4 vCPUs (AMD EPYC).", "r²SCAN+rVV10 relaxation in VASP, 6 runs (100 atoms): 599 to 1,491 s each on 16 vCPUs (AMD EPYC, Intel Xeon).", "r²SCAN response to a field in VASP, 4 runs (100 atoms): 952 to 1,137 s each on 16 vCPUs (Intel Xeon).", "r²SCAN+rVV10 force constants in VASP, 4 runs (100 atoms): 426 to 960 s each on 16 vCPUs (AMD EPYC, Intel Xeon).", "r²SCAN+rVV10 elastic constants in VASP, 6 runs (100 atoms): 595 to 1,159 s each on 16 vCPUs (AMD EPYC, Intel Xeon).", "HSE06 levels in VASP, 4 runs (100 atoms): 144 to 221 s each on 16 vCPUs (AMD EPYC, Intel Xeon).", "r²SCAN optical spectrum in VASP, 4 runs (100 atoms): 330 to 411 s each on 16 vCPUs (Intel Xeon)."]}